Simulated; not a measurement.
{"material": "amorphous As₃₈Ge₂₆Se₃₆", "nominal_atomic_percent": {"As": 38.0, "Ge": 26.0, "Se": 36.0}, "how_its_cells_were_made": "A learned potential (a NEP) cooled 6 melts of about 100 atoms (starting temperature 1200 K) at 0.7 K/ps, under 0.3 GPa, and another, PET-MAD, annealed them. VASP, in r²SCAN+rVV10 without spin, then relaxed each glass's atoms and volume at 0 K. The melts were cooled under a load, which was chosen to bring six trial glasses near their measured densities. So fast a quench leaves more disorder than a real glass has, and the composition may really crystallise or unmix.", "cell": "Number 3 of 6. One cell's values scatter about the glass's.", "atoms_in_the_cell": {"As": 38, "Ge": 26, "Se": 36}, "structure": {"method": "A learned potential's quench, last relaxed in r²SCAN+rVV10 by our DFT code.", "cubic_cell_side_angstrom": 13.975, "positions_angstrom": {"As": [[9.1, 3.91, 7.26], [10.98, 9.79, 6.53], [13.67, 7.88, 1.99], [6.29, 13.13, 0.45], [1.92, 6.46, 3.55], [11.18, 4.52, 1.63], [7.63, 4.14, 9.29], [1.23, 5.11, 7.17], [1.72, 3.11, 11.35], [6.26, 8.0, 3.3], [0.41, 13.48, 10.93], [1.2, 8.65, 6.42], [8.39, 8.92, 4.3], [2.16, 6.4, 10.16], [9.97, 2.6, 0.59], [6.39, 6.96, 6.93], [13.01, 8.21, 11.91], [7.85, 1.94, 6.25], [13.95, 1.36, 5.88], [3.91, 10.05, 1.17], [13.4, 4.22, 8.6], [4.43, 4.22, 4.83], [6.78, 4.37, 4.05], [8.2, 2.49, 2.23], [3.64, 4.42, 10.44], [9.75, 6.92, 4.64], [13.32, 7.41, 5.29], [1.57, 5.92, 0.04], [12.21, 8.93, 3.68], [7.14, 9.2, 6.44], [13.93, 8.16, 8.5], [12.32, 11.64, 7.38], [11.56, 1.91, 5.72], [2.73, 7.35, 12.36], [6.9, 5.92, 2.11], [11.84, 7.61, 7.28], [0.2, 4.99, 10.83], [6.37, 9.61, 1.42]], "Ge": [[0.36, 10.92, 6.06], [6.86, 11.79, 2.49], [13.42, 10.44, 9.2], [8.7, 2.72, 12.46], [3.55, 0.19, 2.66], [1.04, 10.15, 1.91], [8.04, 5.59, 5.78], [7.33, 9.09, 12.89], [5.59, 11.94, 4.82], [5.82, 9.55, 9.65], [8.96, 0.71, 3.86], [7.21, 12.39, 11.97], [9.38, 6.2, 2.28], [12.01, 7.73, 0.2], [7.3, 6.56, 9.12], [0.14, 1.89, 8.25], [4.12, 11.39, 6.93], [7.38, 12.84, 8.02], [3.04, 3.7, 8.18], [12.35, 12.6, 12.19], [0.58, 13.72, 0.57], [9.02, 9.57, 8.01], [6.34, 1.59, 0.9], [4.0, 12.54, 0.89], [10.92, 0.16, 13.97], [0.32, 3.73, 5.34]], "Se": [[1.39, 11.57, 9.87], [4.85, 0.27, 4.64], [8.88, 10.99, 13.05], [3.68, 6.47, 5.22], [2.46, 1.4, 8.39], [5.56, 7.22, 10.57], [6.35, 2.76, 12.8], [3.75, 9.4, 8.13], [9.35, 4.46, 10.98], [11.89, 10.23, 11.1], [2.28, 3.66, 13.6], [9.11, 12.48, 2.74], [11.84, 5.42, 13.5], [2.12, 12.53, 6.19], [8.78, 11.52, 9.42], [12.7, 0.41, 9.44], [13.41, 11.1, 3.82], [7.83, 12.3, 5.81], [4.27, 2.31, 1.8], [9.57, 0.59, 11.85], [1.33, 4.13, 3.25], [5.17, 3.73, 7.08], [2.55, 13.44, 13.2], [3.2, 10.0, 3.46], [11.97, 4.27, 5.26], [5.36, 10.52, 11.97], [9.78, 8.22, 1.01], [1.15, 0.23, 2.85], [13.2, 11.76, 0.41], [11.34, 0.91, 3.57], [9.25, 7.86, 9.66], [8.56, 0.91, 8.26], [1.11, 9.12, 12.68], [13.17, 1.36, 13.5], [3.35, 6.44, 1.6], [5.09, 12.93, 8.57]]}}, "density": {"method": "The volume that VASP's r²SCAN+rVV10 gave after the learned potential's quench.", "known_error": "It was about 4% under the measured density in 32 chalcogenide glasses and films.", "g_per_cm3": 4.61}, "thermal_conductivity": {"method": "Calculated by the harmonic theory of Allen and Feldman, in r²SCAN+rVV10 without spin, by our plane-wave PAW DFT code. That relaxed the cell's atoms again at its volume, to 0.003 eV/Å, and found its force constants by perturbation theory, at 300 eV and Γ. They were interpolated to 4×4×4 wavevectors, with the long-ranged forces of the Born charges. A mode's diffusivity sums its couplings to the others by the heat flux, and we gave that sum's delta function a Gaussian's standard deviation of 0.45 meV, which is four spacings of the lower half of the modes. The modes have Bose–Einstein statistics, and the structure is frozen at every temperature. Anharmonicity, the long free paths of sound waves, any electrons' heat and a film's interfaces are left out.", "known_error": "It usually reads low, and it failed its check on changes. For about 35 chalcogenide glasses and films at room temperature, it gave a median of about 0.75 of the measured value, and 0.6 to 1.15 for eight in ten. Most bulk selenides read about 0.7, as did Ge₂Sb₂Te₅, the best-measured film, while one laboratory's films and two Te-rich glasses mostly read high. It followed the changes among bulk Ge–Ga–Se glasses, but among like tellurides it did worse than assuming none. Other temperatures are unchecked, and many such glasses soften or crystallise below 600 K.", "at_300_k_w_per_m_k": 0.172, "along_x_y_and_z_at_300_k_w_per_m_k": [0.159, 0.155, 0.202], "by_temperature_w_per_m_k": {"100 K": 0.153, "150 K": 0.164, "200 K": 0.168, "250 K": 0.171, "300 K": 0.172, "400 K": 0.174, "500 K": 0.174, "600 K": 0.175}}, "dielectric_response": {"method": "Perturbation theory in r²SCAN+rVV10 by our DFT code, on one shifted k-point, with the ions' part from the harmonic modes at Γ. One soft mode can dominate that part in a cell.", "known_error": "These weren't checked against measurements, and defect levels in a quenched cell's gap can inflate them. In 99 chalcogenide cells the electronic constant was a median 6% above that of a method in VASP, and the static one 9%. In this cell, the program warned that the k-points may be too few for this response.", "electronic_dielectric_constant": 10.7, "static_dielectric_constant": 20.7, "mean_born_charges_e": {"As": 0.13, "Ge": 2.06, "Se": -1.63}}, "run_times": ["r²SCAN+rVV10 relaxation, perturbation theory with a field and Allen–Feldman sums in our DFT code (100 atoms): 1,042 s on 16 vCPUs (AMD EPYC)."]}